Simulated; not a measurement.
{"formula": "La3Ni", "space_group": "Pnma", "property": "optical response and colour of a metal", "method": {"name": "r²SCAN", "program": "dft", "known_error": "In our tests on 21 metals, its reflectance near 633 nm missed the measured one by 4 percentage points in the median, but by 19 to 28 in copper, TiN and AuAl₂, and in an earlier test by 38 in VN."}, "notes": ["The spectrum is that of independent particles, without local fields or spin–orbit coupling. The free electrons' damping isn't calculated, but taken as 0.1 eV. The transitions between bands are smeared by 0.1 eV, and their lifetimes, which would smooth peaks and dips, are left out.", "A reflectance is a flat surface's at normal incidence, and the colour is that of its mirror reflection in daylight. They and ε are means over polarisations. The film is free-standing and has that mean ε, and the sunlight is AM1.5G. The sphere is far smaller than the wavelength, and a value for a range is a mean over photon energy.", "r²SCAN misplaces the f levels of La, so the transitions from or to them are unreliable.", "The lowest plasmon is taken as the first energy at which ε₁ rises through zero with an ε₂ under 2, or under 5 if that zero is sharp. The strongest peak of energy loss can lie far higher. Over 8 eV ε₁ often grazes zero, so the plasmon can be many eV wide, and another zero could have counted. Its energy hasn't been tested against measurement.", "The remaining notes are on the crystal's structure and ground state.", "A crystal with this formula and space group has been made, but this one began from another, predicted structure, and needn't have the same arrangement of atoms."], "caution": "The crystal's structure or ground state is in some doubt; see the notes after the results.", "values": {"unscreened_plasma_energy_of_free_electrons_eV": 2.26, "least_unscreened_plasma_energy_over_polarisations_eV": 2.16, "polarisation_of_plasmon_and_onset": "none, as they are those of the mean ε", "lowest_plasmon_eV": 10.39, "interband_onset_eV": null, "reflectance_percent": {"450 nm": 60, "550 nm": 63, "633 nm": 64, "650 nm": 64}, "permittivity_at_633_nm": {"ε1": -8.5, "ε2": 23}, "interband_ε2": {"0.5 eV": 108, "0.75 eV": 76, "1 eV": 52, "1.25 eV": 39, "1.5 eV": 29, "2 eV": 22, "3 eV": 11, "5 eV": 4.5}, "plasmonic_quality_−ε1/ε2_at_633_nm": 0.37, "colour_CIELAB": {"L*": 84, "a*": -1, "b*": 3, "C*": 3}, "sunlight_absorbed_by_an_opaque_piece_percent": 34, "daylight_through_a_10_nm_film_percent": 21, "width_of_hyperbolic_range_eV": 0.0, "absorption_of_a_small_sphere_in_water_um2_per_um3": {"400 to 700 nm": 16, "700 to 1350 nm": 4.1}, "mean_interband_ε2_from_800_to_2500_nm": 57}, "structure": {"cell": {"a": 9.531, "b": 7.541, "c": 6.583}, "sites": [["La", "4c", 0.0197, 0.25, 0.0509], ["La", "8d", 0.1729, 0.0252, 0.5931], ["Ni", "4c", 0.4092, 0.25, 0.8279]], "relaxed_in": "r²SCAN", "starting_structure": "a calculated one from the Open Quantum Materials Database"}, "ground_state": {"method": "r²SCAN", "program": "dft", "energy_above_hull_meV_per_atom": 18, "magnetic_order": "none"}, "notes_on_the_results": {"notes": ["The free electrons' plasma energy is 2.26 eV (2.2 along a, 2.4 along b and 2.2 along c). With the transitions between bands, the lowest plasmon lies at 10.39 eV, where the mean ε₁ rises through zero and ε₂, with the free electrons' part, is 0.66.", "The mean ε₂ of the transitions between bands is already over 1 at 0.3 eV, the lowest energy that is looked at, so no onset is given. A clear window, in which it stays under 1 just above the plasmon, is looked for only where the plasmon lies under 5 eV.", "At 633 nm, depending on the polarisation, it reflects 61% along a, 64% along b and 66% along c, a contrast of 4 points by the unrounded values.", "The absorption of a small sphere of it in water has no strong, clear peak between 0.5 and 5 eV, but rises to 111 μm² per μm³ by 5 eV. The sphere's plasmon needs ε₁ near −3.5 and a small ε₂.", "From 0.3 eV, the lowest energy that is looked at, to 0.76 eV, ε₁ is negative for one polarisation and positive for another. But to count as hyperbolic it has to be larger in size than ε₂ in both, and no such range is 0.05 eV wide. Within that stretch it comes nearest at 0.53 eV, where ε is −11 + 97i along a, −18 + 123i along b and 12 + 100i along c.", "The remaining notes are on the crystal's structure and ground state.", "The crystal's relaxation moved far from the starting structure.", "Started from a learned potential's guess instead, DFT relaxes the crystal into another form, with space group Pnma and 30.53 Å³ per atom, which is 18 meV per atom lower.", "The crystal lies 18 meV per atom above another structure of this formula, one from the Materials Project in space group Pnma too but with its atoms arranged differently."]}, "run_times": {"this_property": ["r²SCAN single point with independent-particle optics (16 atoms, 144 k-points, 72-point k-mesh for the optics, 396 bands, k·p interpolation between the k-points): 2.0 min on 16 vCPUs (AMD EPYC)."]}}